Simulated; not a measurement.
{"formula": "Cs2Li2GeCl6", "space_group": "C2/m", "property": "spin–orbit splittings at the band edges", "method": {"name": "r²SCAN with spin–orbit coupling", "program": "dft", "known_error": "In our tests on 11 semiconductors with no atom heavier than tellurium, r²SCAN's split-off energies were typically 5% under the measured ones (in Carrier and Wei, arXiv:cond-mat/0403409), while its gaps are usually too narrow, and its spin splittings have had only one test against measurement (Sakano et al., arXiv:1205.3005)."}, "notes": ["The bands, and so the gap, were made self-consistent with spin–orbit coupling, with no atom moved.", "The crystal has an inversion, which with time reversal keeps every level twofold, so no band's spins are split.", "Coordinates of k are in the reciprocal axes of the conventional cell.", "The remaining notes are on the crystal's structure and ground state.", "The gap of a halide in r²SCAN+rVV10 is typically 25 to 35% too narrow, by our tests."], "structure": {"cell": {"a": 12.87, "b": 7.349, "c": 7.496, "beta": 117.45}, "sites": [["Cs", "4i", 0.2232, 0, 0.6869], ["Li", "4i", 0.4233, 0, 0.2521], ["Ge", "2a", 0, 0, 0], ["Cl", "4i", 0.2339, 0, 0.1754], ["Cl", "8j", 0.0239, 0.2466, 0.2745]], "relaxed_in": "r²SCAN+rVV10", "starting_structure": "a calculated one from the Alexandria database"}, "values": {"r²SCAN_gap_without_the_coupling_eV": 3.76, "r²SCAN_gap_with_the_coupling_eV": 3.75, "valence_top_at": "near k = (0, 0.42, 0.5)", "conduction_bottom_at": "zone-boundary point k = (1, 0, −0.5)", "valence_spin_splitting_meV": 0, "valence_spin_splitting_coefficient_α_eV_Å": 0, "conduction_spin_splitting_meV": 0, "conduction_spin_splitting_coefficient_α_eV_Å": 0}, "ground_state": {"method": "r²SCAN+rVV10", "program": "dft", "energy_above_hull_meV_per_atom": 84, "magnetic_order": "none"}, "notes_on_the_results": {"notes": ["Without the coupling, neither edge is a threefold level that lies clear of the other bands, so no split-off energy is given."]}, "run_times": {"this_property": ["r²SCAN single point, 2 runs (11 atoms): 7 s (3×3×3 k-mesh) and 17 s (120 k-points) on 4 vCPUs (Intel Xeon).", "r²SCAN single point with band energies (11 atoms, 3×3×3 k-mesh, bands at 77 k-points): 10 s on 16 vCPUs (Intel Xeon).", "r²SCAN single point with band energies (11 atoms, 3×3×3 k-mesh, bands at 58 k-points): 15 s on 4 vCPUs (Intel Xeon).", "r²SCAN+SOC single point with band energies (11 atoms, 3×3×3 k-mesh, with a search for the band edges over many further k-points): 18 s on 16 vCPUs (Intel Xeon).", "Together these used 10 vCPU-minutes."]}}